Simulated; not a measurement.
{"film": "CoAl", "face": "CoAl(110)", "precursor": "CoCp2", "co_reactants": ["AlH3(N(CH3)3)"], "abbreviations": {"CpH": "cyclopentadiene, C5H6", "Cp": "cyclopentadienyl, C5H5"}, "about": "A calculated cycle of thermal atomic layer deposition (ALD), in growth on one face of the film itself, so it says nothing of nucleation on another material. Its values are calculated, and use a measurement only where they say so. The precursor and the process may never have been tried, and volatility wasn't calculated. * marks an adsorbed species, (g) a gas and (s) a solid. Formulas show which atoms are joined, and no multiple bonds.", "caveat": "In rev-vdW-DF2's tests of this slab with Cl, CO and an adatom, a finer k-mesh than the energies' moved an energy of adsorption by up to 0.02 eV (0.8%), a wider cell (where the site was the same) by 0.006 eV (0.3%), and more held layers by 0.04 eV (1.9%), where the percentages are of those energies' mean size. The clean slab has no moment in rev-vdW-DF2, but r²SCAN+rVV10 has a magnetic state that is 41 meV an atom lower, which isn't used.", "series": ["Thermal ALD on CoAl(110) with AlH3(N(CH3)3), in which the metal's precursor changes", "Thermal ALD on CoAl(110) from CoCp2, in which the co-reactant changes", "Thermal ALD from CoCp2 and AlH3(N(CH3)3), in which the film or its face changes"], "conditions": "CoCp2 at 10 Pa for 2 s, then AlH3(N(CH3)3) at 100 Pa for 10 s, each followed by 5 s in vacuum.", "method": {"slab": "The slab was cut from the crystal at rev-vdW-DF2's lattice (a = 2.839 Å), and is 6.2 Å thick, with its lowest 50% of atoms held and Al and Co outermost. It's the face that NiAl and RhAl have lowest in rev-vdW-DF2, and its surface energy is 5% above that of CoAl's own lowest, (210), at the middle of the film's range of chemical potentials.", "dft": "Plane-wave PAW DFT in our DFT code. Each adsorbed fragment and each step was calculated alone on a slab about 11 to 14 Å wide. Learned potentials proposed poses and paths, and rev-vdW-DF2 gave the structures and the adsorbates' harmonic vibrations. r²SCAN+rVV10, optB88-vdW and RPBE are single points on those. optB88-vdW is close kin to rev-vdW-DF2, so their agreement shows little. RPBE has no dispersion, and can leave a molecule unbound on those structures, which acts as a false barrier to its landing, so its kinetics means little for bulky precursors. r²SCAN+rVV10 would make this slab a magnet, so for states with a moment it ran without spin, and rev-vdW-DF2's change with spin was added. ", "network": "The steps were listed by rule: the loss of each ligand, the scissions of small fragments, chosen transfers of H and of ligands, and the ways to volatile products. A step outside that list may be faster. A metal complex or silane that any of our cycles doses is taken only in the pose in which it lands, even where a step makes it on the face. Some have a form that is lower by 0.2 to about 2 eV, so such a step can be far too slow. A larger ligand breaks down only by the one or two routes that a rough search with the learned potential PET-MAD found easiest, and takes H in one order. That choice matters: for one Ru precursor, adding other cycles' carbon fragments cut the growth 7 to 600 times, and the precursor's own deposition thousands of times. The co-reactant by itself runs on all this cycle's steps, which depend on the precursor's ligands, so its own deposit, and whether growth counts as self-limited, can differ greatly between cycles on one face.", "rates": "Harmonic transition-state theory, on the adsorbates' own modes less a saddle's lowest, with those under 50 cm⁻¹ raised to that, and ideal gases with their full entropy. There's no tunnelling, and equivalent paths count once. Diffusion and a molecule's landing in its adsorbed state are assumed to have no barrier. An atom joins or leaves a solid, with no barrier, as a bare adatom. On a flat face a lone one usually lies well above the solid, so the last ligand may leave more easily at a real step or island. A metal atom can also do so with one of the face's O, as at a kink, and in a further run with one halogen. Either can give etching, which may or may not be real. Where DFT's layers of a compound film's own elements, or of Al or Zn, gather into islands, atoms also pass straight between those and the solids, which can speed etching as well as growth, though a step's values are a lone adatom's. Other atoms first have to leave theirs.", "simulation": "Our own mean-field rate equations, with 15 sites a nm² and nothing fitted to measurements, ran from the clean face for up to 100 cycles. Residues can go on building up for thousands, so even a growth that isn't marked as still changing may later fall, or stop. By-products never return, one with a metal, Si or B but no C or H leaves no faster than its vapour pressure in that functional allows (where it isn't also a reactant, and the calculated solids and 100 Pa of O2 can make it up; RPBE's is often many powers of ten above the others', and can give false etching), and the face keeps its structure. In a cycle, residues stay on top and block the face, and a solid that their chemical potentials favour is only noted. The precursor was also run by itself, on the steps that all its cycles on this face share, and once more with its metal's carbides, nitrides, oxides and phosphides free to grow and one atomic layer of the film within reach. Any carbon of its own can also become graphite, with no barrier, in a third such run, and in no other. In those three its own O, and its N except on a nitride, are crowded as its other fragments are. No other solid has a surface of its own, so the model can miss the growth of an oxide that ends a real window. The cycles ended sooner only where they repeated exactly, or were very slow to integrate. Any others are marked as still changing if their deposit varied by over 5% plus 0.005 atoms a nm² in the last 30, unless they swing. A swing's mean can depend on the time steps. The metal and each calculated compound of the film's two elements can grow, with no barrier to nucleation or to mixing, though a bare metal atom reaches a compound only through its pure solid, and one atomic layer of the earlier film can react in each cycle, or in the whole of a reactant's run by itself. Many windows rest on that depth. Bare foreign adatoms that are under 1e-20 a site name no solid, unless the face also holds islands of them, or bare carbon chains.", "crowding": "A fragment's binding weakens as in DFT's layers of it, or of one with the same two or more atoms other than H, and steeply beyond the densest, which a small cell can make too sharp for a large ligand. Any other, and NH3, is raised by the layer's spreading pressure times its van der Waals footprint, and if it's volatile by at most its binding. Any attraction in DFT's layers is left out, unless single atoms gather into islands. A gas with a calculated vapour pressure counts as volatile above 1e-4 Pa, a sharp switch that can itself start or stop the growth. Only this cycle's own layers lend their curves, so another cycle on this face may crowd the same fragment differently. A molecule that may lie on top of the layer takes almost no room, so one that evaporates slowly can pile up past a layer. A metal complex's saddle is raised as its reactants are, and any other by the mean of its two sides. There are no hydrogen bonds between unlike species, so NH3 and H2O are hindered too much. In 5678 of our rev-vdW-DF2 calculations of a fragment or a saddle in a layer of another, made after this rule was chosen, the mean rise was 0.52 eV, and 0.80 eV by this rule, whose mean error was 0.50 eV (77% of the rises' mean size). 40% of those layers were of O, CO, Cl or F, and 75% on pure metals. A full layer can jam, since a step's products need their whole size in it, which can give a false lack of growth. Growth can be very sensitive to those sizes: making one residue 7% smaller cut one cycle's a hundredfold, and giving fragments that differ only in H their own sizes, in place of one, moved some onsets by over 200 K, in several functionals alike. The model also assumes that H crowds only H, that bare metal atoms crowd only each other, that a co-reactant's own O, N, halogen, Si, B, Al or Zn species crowd only each other (but for O beside a halide or oxide precursor), and that all the rest crowd each other. In DFT's layers those groups do crowd each other. The assumption stands in for a real layer's defects and for reactions on top of it, so the groups' amounts can add up to more than a real face holds. One further run has a single group. Where a layer was calculated in two cells, and its lone fragment binds more strongly in the wider one than in the narrower, that gain is left out, as is any smaller repulsion. Once off its Al, the alane's amine is crowded with the precursor's residues, on its own layer's curve, but is raised by at most its binding."}, "checks_against_measurements": ["This model missed our pass mark against published processes (70% of each outcome right, and temperatures within 50 K, better than guessing their median and 75% in order). So did an earlier version, whose cases guided its changes. It ran at its own doses, on flat faces, and is fitted to no case, but wasn't built blind to any. Growth counted, self-limited or not, at any temperature that the paper tried, unless one foreign solid stayed favoured. The figures are rev-vdW-DF2's. Its new cases are too few for a pass. Of 6 processes that grew the metal, it grew it in 3, but all of those are just old cases with one more dose. In 6 that grew an oxide or a nitride, it grew no metal, but nothing else either. For 7 precursors, its temperatures of decomposition were a mean 219 K from the published ones (42% of the absolute temperature; +162 K with its sign), or 120 K (23%; +40 K) if their carbon can become graphite, against 85 K for guessing their median. Many of the published ones are only upper bounds, and one is disputed. On the old cases, which are no test of the changes, it grew the metal in 19 of the 24 that did (RPBE in 4, and rev-vdW-DF2 in 2 if every adsorbate crowds every other), and wrongly in 3 of the 11 that didn't. It was off by 78 K (16%; +58 K) in 18 lowest reported temperatures of growth, against 47 K for guessing, and by 267 K (50%; +255 K) in 8 of decomposition, or 126 K (24%; +37 K) with graphite, against 86 K. Temperatures outside 50 to 650 °C count as those ends, and without graphite 9 of the 15 precursors didn't decompose below 650 °C. Most of the processes that grew the metal burn the ligands of Ru, Rh or Ir, and none confirms the model's growth from a chloride, or of a silicide or an aluminide.", "Against the tabulated enthalpies of 26 whole reactions of 12 precursors (halides, carbonyls and RuO₄), for each molecule of precursor, the mean absolute error was 1.57 eV (47% of the mean size) in rev-vdW-DF2, 1.59 (47%) in r²SCAN+rVV10, 1.94 (57%) in optB88-vdW and 1.76 (52%) in RPBE. Every one was too far uphill in every method, so the methods' spread doesn't show this error. VASP repeated three of them in all but RPBE, and was a further 0.05 to 0.36 eV uphill (2% to 13% of the error). In rev-vdW-DF2, 93 differences between them of over 0.3 eV (5.1 on average) were 15% off, and 95% had the right sign. So rev-vdW-DF2 missed our pass mark (0.5 eV and 15%). For 3 that burn two precursors' ligands, the mean absolute error was 5.53 eV (8.9% of the mean size) in rev-vdW-DF2, 4.46 (7.1%) in r²SCAN+rVV10, 5.67 (9.1%) in optB88-vdW and 4.88 (7.8%) in RPBE. So rev-vdW-DF2 missed our pass mark (the same).", "Against 15 barriers of small molecules on Ru, Rh, Ir and NiAl, derived from measurements (three are those of functionals that match molecular beams, one of them RPBE), the mean absolute error was 0.41 eV (46% of the mean size) in rev-vdW-DF2, 0.50 (55%) in r²SCAN+rVV10, 0.35 (39%) in optB88-vdW and 0.16 (18%) in RPBE. On average rev-vdW-DF2 put the 7 from the gas 0.56 eV (77%) too low, the 5 splittings on the surface 0.29 eV (31%) too low and the 3 recombinations 0.28 eV (22%) too high. In rev-vdW-DF2, 29 differences between them of over 0.2 eV (0.87 on average) were 58% off, and 86% had the right sign. So rev-vdW-DF2 missed our pass mark (0.2 eV and 25%, with differences under 50% off and 85% right in sign). RPBE met it. Trends between faces are barely tested. No measured case had a halogen, a precursor or a large ligand, or was on Mo or a silicide.", "Against 9 binding energies of H, O and small molecules on Ru, Rh and Ir, derived from measurements, the mean absolute error was 0.33 eV (29% of the mean size) in rev-vdW-DF2, 0.49 (43%) in r²SCAN+rVV10, 0.33 (29%) in optB88-vdW and 0.29 (25%) in RPBE. In rev-vdW-DF2, all of them were too strong. RPBE's error is mostly that of NH₃ and two alkanes, which it binds too weakly or not at all. In rev-vdW-DF2, 7 differences between them of over 0.2 eV (0.61 on average) were 25% off, and 100% had the right sign. So rev-vdW-DF2 missed our pass mark (0.2 eV and 25%, with differences under 50% off and 85% right in sign). Trends between faces are barely tested. No measured case had a halogen, a precursor or a large ligand, or was on Mo or a compound."], "this_network": {"fragments": 84, "steps": {"with a saddle": 116, "with an estimated top": 2}, "layers": 16}, "how_steps_are_given": "Each functional's list is the reaction energy and the barrier (electronic, in eV), and log10 of the rate constant per second at 200, 300 and 400 °C. All are for the bare face, and count from reactants that lie apart, so crowding changes them. A rate is the constant times each reactant's coverage, and a landing's is for one site at its dose's pressure. The bonds and the prefactor are rev-vdW-DF2's, and the prefactor goes with the electronic barrier at 300 °C. The lists of fastest steps rank only scissions, chosen transfers and desorption, and not additions or most other reverse steps, which may be faster.", "cycle": {"simulation": "rev-vdW-DF2's at 350 °C", "outcome": "the cycles deposit an excess of the co-reactant's metal, off the film's composition, with solid AlN favoured; the co-reactant by itself, from the clean face, goes on depositing its own metal", "its last cycle's balance for each Co atom, to two figures, without traces but with side reactions, which an endless supply of gas can make huge": "CoCp2(g) + 1.9e+07 AlH3(N(CH3)3)(g) → 0.028 Co2Al5(s) + 0.47 Co2Al9(s) + 1.9e+07 Al(s) + 1.9e+07 N(CH3)3(g) + 1.3 CH3CHCH2(g) + 5.4 C2H4(g) + 4.5 HCN(g) + 2.9e+07 H2(g) + 4.1 CH4(g)", "route": "One closed route along that cycle's net flows, for one unit of Co2Al9. Others run beside it, so its net reaction needn't be the balance.", "net": {"reaction": "2 CoCp2(g) + 9 AlH3(N(CH3)3)(g) → Co2Al9(s) + 9 N(CH3)3(g) + 10 C2H4(g) + 7/2 H2(g)", "electronic energy, and free energy at 200, 300 and 400 °C with each gas at 1 bar, in eV": {"rev-vdW-DF2": [-4.71, -11.48, -13.06, -14.63], "r²SCAN+rVV10": [-4.26, -11.03, -12.61, -14.18], "optB88-vdW": [-3.37, -10.13, -11.72, -13.29], "RPBE": [-8.13, -14.89, -16.48, -18.05]}, "agreement": "The functionals agree on the sign at 300 °C, where they differ by up to 4.76 eV, or 35% of its mean size.", "by_other_methods": {"about": "Enthalpy at 298 K, partly from measurement. The gases and the solid's free atoms are in each method, in Gaussians, with rev-vdW-DF2's vibrations. The atoms condense by their elements' measured enthalpies of sublimation (CRC Handbook, 2000), and a compound forms from its elements in rev-vdW-DF2. It has no spin–orbit coupling, whose lowering of a heavy atom would put deposition further downhill. No rate or simulation uses it. Against the tabulated enthalpies of 12 reductions of gaseous halides and oxides by H₂, the mean absolute error was 0.46 eV (20% of the mean size) in ωB97M-V, 0.55 (23%) in ωB97M(2) and 0.35 (15%) in CCSD(T). So ωB97M-V missed our pass mark (0.5 eV and 15%). On the 26 reactions by which the slabs' methods were checked, the mean absolute error was 0.72 eV (21% of the mean size) in ωB97M-V, 0.85 (25%) in ωB97M(2) and 0.32 (9.4%) in CCSD(T). On the 3 that burn ligands, the mean absolute error was 1.68 eV (2.7% of the mean size) in ωB97M-V, 1.68 (2.7%) in ωB97M(2) and 0.32 (2.1%) in CCSD(T) (on the 1 that gave a value). No scored case had Rh or Ir. The double hybrid ωB97M(2) can break down on Ni and Co complexes: it gives 4.0 eV for Ni(CO)4 → Ni + 4 CO, over twice CCSD(T)'s 1.9. No scored case had Co.", "enthalpy_at_25_°C_eV": {"ωB97M-V": -3.89, "ωB97M(2)": -0.34}}}, "doses": [{"dose": "CoCp2", "sum": "2 CoCp2(g) + 14 Al* → Co2Al9(s) + 5 AlH* + 4 CCHCHCC* + 7/2 H2(g)", "steps": [{"step": "CoCp2(g) → CoCp2*", "times": "2", "rev-vdW-DF2": [-1.34, 0.0, 3.8, 3.7, 3.7], "r²SCAN+rVV10": [-1.46, 0.0, 3.8, 3.7, 3.7], "optB88-vdW": [-1.2, 0.0, 3.8, 3.7, 3.7], "RPBE": [0.12, 0.12, -3.1, -2.8, -2.6]}, {"step": "CoCp2* → Co(cyclo[CCHCHCHCH])(Cp)* + H*", "times": "2", "rev-vdW-DF2": [-1.8, 0.08, 12.8, 13.0, 13.0], "r²SCAN+rVV10": [-1.74, 0.14, 12.2, 12.4, 12.6], "optB88-vdW": [-1.78, 0.09, 12.7, 12.9, 13.0], "RPBE": [-1.45, 0.1, 12.6, 12.8, 12.9], "bonds_at_the_saddle": "C–H 1.48 Å", "log10_prefactor": 13.7}, {"step": "Co(cyclo[CCHCHCHCH])(Cp)* → Co(Cp)* + cyclo[CCHCHCHCH]*", "times": "2", "rev-vdW-DF2": [0.49, 0.9, 4.0, 5.6, 6.8], "r²SCAN+rVV10": [0.59, 0.95, 3.4, 5.2, 6.4], "optB88-vdW": [0.41, 0.83, 4.7, 6.3, 7.3], "RPBE": [0.37, 0.97, 3.2, 5.0, 6.2], "bonds_at_the_saddle": "Co–C 2.82 Å", "log10_prefactor": 13.5}, {"step": "Co(Cp)* → Co(cyclo[CCHCHCHCH])* + H*", "times": "2", "rev-vdW-DF2": [0.32, 1.04, 2.7, 4.3, 5.5], "r²SCAN+rVV10": [0.18, 1.01, 3.0, 4.6, 5.7], "optB88-vdW": [0.46, 1.2, 0.9, 2.9, 4.3], "RPBE": [0.63, 1.37, -0.8, 1.5, 3.0], "bonds_at_the_saddle": "C–H 1.55 Å", "log10_prefactor": 13.5}, {"step": "Co(cyclo[CCHCHCHCH])* → Co* + cyclo[CCHCHCHCH]*", "times": "2", "rev-vdW-DF2": [0.59, 0.78, 5.4, 6.8, 7.7], "r²SCAN+rVV10": [1.8, 3.8, 5.2], "optB88-vdW": [0.52, 0.71, 6.2, 7.4, 8.3], "RPBE": [0.69, 0.83, 4.8, 6.3, 7.4], "bonds_at_the_saddle": "Co–C 2.81 Å", "log10_prefactor": 13.6}, {"step": "cyclo[CCHCHCHCH]* → cyclo[CCCHCHCH]* + H*", "times": "4", "rev-vdW-DF2": [-0.44, 0.43, 9.9, 10.5, 10.9], "r²SCAN+rVV10": [-0.65, 0.28, 11.4, 11.8, 12.0], "optB88-vdW": [-0.42, 0.46, 9.5, 10.2, 10.7], "RPBE": [-0.54, 0.31, 11.1, 11.5, 11.8], "bonds_at_the_saddle": "C–H 1.50 Å", "log10_prefactor": 14.3}, {"step": "cyclo[CCCHCHCH]* → CCHCHCHC*", "times": "4", "rev-vdW-DF2": [-1.17, 0.49, 8.0, 8.8, 9.5], "r²SCAN+rVV10": [-1.2, 0.56, 7.2, 8.2, 8.9], "optB88-vdW": [0.48, 8.1, 8.9, 9.5], "RPBE": [-1.21, 0.55, 7.4, 8.3, 9.0], "bonds_at_the_saddle": "C–C 2.10 Å", "log10_prefactor": 13.2}, {"step": "CCHCHCHC* → CCHCHCC* + H*", "times": "4", "rev-vdW-DF2": [0.36, 1.83, -4.7, -1.6, 0.6], "r²SCAN+rVV10": [0.25, 1.78, -4.2, -1.1, 1.0], "optB88-vdW": [0.44, 1.93, -5.7, -2.4, -0.1], "RPBE": [0.56, 2.08, -7.3, -3.7, -1.2], "bonds_at_the_saddle": "C–H 1.55 Å", "log10_prefactor": 14.5}, {"step": "Al* + H* → AlH*", "times": "5", "rev-vdW-DF2": [0.25, 0.4, 9.3, 10.0, 10.6], "r²SCAN+rVV10": [0.26, 0.43, 9.0, 9.8, 10.4], "optB88-vdW": [0.16, 0.39, 9.4, 10.1, 10.6], "RPBE": [0.08, 0.38, 9.5, 10.2, 10.7], "bonds_at_the_saddle": "Al–H 2.10 Å", "log10_prefactor": 13.6}, {"step": "2 H* → H2*, with no saddle by assumption", "times": "7/2", "note": "Many starts of H2* fell apart as they relaxed on the learned potential PET-MAD, so the simulation lets it split and rejoin with no saddle, beside any path that has one. DFT didn't test that.", "reaction_energy_eV": {"rev-vdW-DF2": 1.43, "r²SCAN+rVV10": 1.67, "optB88-vdW": 1.3, "RPBE": 1.2}}, {"step": "H2* → H2(g)", "times": "7/2", "rev-vdW-DF2": [0.04, 0.04, 11.6, 11.5, 11.4], "r²SCAN+rVV10": [0.04, 0.04, 11.7, 11.6, 11.5], "optB88-vdW": [0.05, 0.05, 11.5, 11.4, 11.3], "RPBE": [0.0, 0.0, 12.1, 11.9, 11.8], "log10_prefactor": 11.9}, {"step": "Co* → Co(s)", "times": "2", "note": "r²SCAN+rVV10's energy is left out, since the adatom's borrowed change with spin wouldn't cancel against the solid's own. That functional's simulation still uses it.", "reaction_energy_eV": {"rev-vdW-DF2": -0.96, "optB88-vdW": -0.91, "RPBE": -0.7}}, {"step": "2/9 Co(s) + Al* → 1/9 Co2Al9(s)", "times": "9", "reaction_energy_eV": {"rev-vdW-DF2": 0.15, "r²SCAN+rVV10": 0.2, "optB88-vdW": 0.17, "RPBE": -0.04}}]}, {"dose": "AlH3(N(CH3)3)", "sum": "9 AlH3(N(CH3)3)(g) + 5 AlH* + 4 CCHCHCC* → 14 Al* + 9 N(CH3)3(g) + 10 C2H4(g)", "steps": [{"step": "AlH3(N(CH3)3)(g) → AlH3(N(CH3)3)*", "times": "9", "rev-vdW-DF2": [-3.44, 0.0, 4.9, 4.9, 4.9], "r²SCAN+rVV10": [-3.92, 0.0, 4.9, 4.9, 4.9], "optB88-vdW": [-3.29, 0.0, 4.9, 4.9, 4.9], "RPBE": [-2.48, 0.0, 4.9, 4.9, 4.9]}, {"step": "AlH3(N(CH3)3)* → AlH3* + N(CH3)3*", "times": "9", "rev-vdW-DF2": [0.28, 0.77, 6.4, 7.8, 8.7], "r²SCAN+rVV10": [0.37, 0.88, 5.3, 6.9, 7.9], "optB88-vdW": [0.28, 0.76, 6.5, 7.9, 8.8], "RPBE": [0.38, 0.59, 8.3, 9.4, 10.1], "bonds_at_the_saddle": "Al–N 3.66 Å", "log10_prefactor": 14.6}, {"step": "N(CH3)3* → N(CH3)3(g)", "times": "9", "rev-vdW-DF2": [0.93, 0.93, 7.6, 9.1, 10.2], "r²SCAN+rVV10": [0.97, 0.97, 7.2, 8.8, 9.9], "optB88-vdW": [1.02, 1.02, 6.7, 8.4, 9.5], "RPBE": [0.07, 0.07, 13.0, 13.1, 13.1], "log10_prefactor": 17.3}, {"step": "CCHCHCC* → CHCC* + CHC*", "times": "4", "rev-vdW-DF2": [1.02, 1.66, -4.3, -1.4, 0.7], "r²SCAN+rVV10": [0.87, 1.53, -3.0, -0.3, 1.7], "optB88-vdW": [1.03, 1.71, -5.0, -1.9, 0.3], "RPBE": [1.35, 1.89, -6.9, -3.5, -1.1], "bonds_at_the_saddle": "C–C 2.17 Å", "log10_prefactor": 13.2}, {"step": "AlH3* → AlH2* + H*", "times": "9", "rev-vdW-DF2": [-0.16, 0.01, 13.0, 13.1, 13.1], "r²SCAN+rVV10": [-0.15, 0.02, 13.0, 13.1, 13.1], "optB88-vdW": [-0.16, 0.02, 13.0, 13.1, 13.1], "RPBE": [-0.16, 0.01, 13.0, 13.1, 13.1], "bonds_at_the_saddle": "Al–H 2.23 Å", "log10_prefactor": 13.2}, {"step": "AlH2* → AlH* + H*", "times": "9", "rev-vdW-DF2": [-0.11, 0.03, 13.0, 13.1, 13.1], "r²SCAN+rVV10": [-0.08, 0.04, 13.0, 13.1, 13.1], "optB88-vdW": [-0.09, 0.04, 13.0, 13.1, 13.1], "RPBE": [-0.09, 0.04, 13.0, 13.1, 13.1], "bonds_at_the_saddle": "Al–H 2.32 Å", "log10_prefactor": 13.3}, {"step": "CHCC* → CCC* + H*", "times": "4", "rev-vdW-DF2": [-0.13, 0.68, 7.2, 8.2, 9.0], "r²SCAN+rVV10": [-0.19, 0.71, 6.8, 7.9, 8.7], "optB88-vdW": [-0.05, 0.75, 6.4, 7.6, 8.5], "RPBE": [-0.15, 0.69, 7.1, 8.1, 8.9], "bonds_at_the_saddle": "C–H 1.68 Å", "log10_prefactor": 14.2}, {"step": "CCC* → C2* + C*", "times": "4", "rev-vdW-DF2": [-0.07, 1.19, 0.1, 2.3, 3.8], "r²SCAN+rVV10": [-0.11, 1.14, 0.7, 2.8, 4.3], "optB88-vdW": [-0.14, 1.2, 0.0, 2.2, 3.8], "RPBE": [0.18, 1.41, -2.2, 0.4, 2.2], "bonds_at_the_saddle": "C–C 1.86 Å", "log10_prefactor": 12.8}, {"step": "AlH* → Al* + H*", "times": "14", "rev-vdW-DF2": [-0.25, 0.16, 11.8, 12.1, 12.3], "r²SCAN+rVV10": [-0.26, 0.16, 11.8, 12.0, 12.2], "optB88-vdW": [-0.16, 0.23, 11.1, 11.4, 11.7], "RPBE": [-0.08, 0.3, 10.3, 10.8, 11.2], "bonds_at_the_saddle": "Al–H 2.10 Å", "log10_prefactor": 13.5}, {"step": "2 C* → C2*", "times": "2", "rev-vdW-DF2": [0.5, 1.68, -4.3, -1.2, 1.0], "r²SCAN+rVV10": [0.77, 1.94, -7.0, -3.5, -1.0], "optB88-vdW": [0.38, 1.67, -4.2, -1.1, 1.1], "RPBE": [0.2, 1.73, -4.9, -1.7, 0.6], "bonds_at_the_saddle": "C–C 2.00 Å", "log10_prefactor": 13.6}, {"step": "C2* + H* → CHC*", "times": "6", "rev-vdW-DF2": [-0.28, 1.02, 2.3, 4.2, 5.5], "r²SCAN+rVV10": [-0.32, 1.02, 2.3, 4.2, 5.5], "optB88-vdW": [-0.27, 1.06, 1.8, 3.8, 5.2], "RPBE": [-0.35, 0.99, 2.5, 4.4, 5.7], "bonds_at_the_saddle": "C–H 1.62 Å", "log10_prefactor": 13.1}, {"step": "CHC* + H* → CH2C*", "times": "10", "rev-vdW-DF2": [0.02, 0.92, 3.8, 5.5, 6.7], "r²SCAN+rVV10": [0.06, 0.96, 3.3, 5.1, 6.4], "optB88-vdW": [0.0, 0.95, 3.4, 5.2, 6.5], "RPBE": [-0.16, 0.81, 4.9, 6.4, 7.5], "bonds_at_the_saddle": "C–H 1.48 Å", "log10_prefactor": 13.6}, {"step": "CH2C* + H* → CH2CH*", "times": "10", "rev-vdW-DF2": [0.51, 0.88, 3.4, 5.1, 6.2], "r²SCAN+rVV10": [0.62, 1.01, 2.1, 4.0, 5.3], "optB88-vdW": [0.47, 0.86, 3.6, 5.2, 6.4], "RPBE": [0.46, 0.91, 3.1, 4.8, 6.0], "bonds_at_the_saddle": "C–H 1.58 Å", "log10_prefactor": 12.8}, {"step": "CH2CH* + H* → C2H4*", "times": "10", "rev-vdW-DF2": [0.2, 0.5, 7.4, 8.4, 9.1], "r²SCAN+rVV10": [0.22, 0.52, 7.3, 8.3, 9.0], "optB88-vdW": [0.18, 0.52, 7.3, 8.3, 9.0], "RPBE": [0.16, 0.51, 7.4, 8.3, 9.0], "bonds_at_the_saddle": "C–H 1.70 Å", "log10_prefactor": 12.8}, {"step": "C2H4* → C2H4(g)", "times": "10", "rev-vdW-DF2": [1.4, 1.4, 2.4, 5.0, 6.7], "r²SCAN+rVV10": [1.69, 1.69, -0.7, 2.4, 4.5], "optB88-vdW": [1.25, 1.25, 4.0, 6.3, 7.8], "RPBE": [0.61, 0.61, 10.8, 11.9, 12.6], "log10_prefactor": 17.2}]}]}, "competing_reactions": {"fastest_steps_of_each_reactant_and_ligand": {"CoCp2*": [{"step": "CoCp2* → Co(cyclo[CCHCHCHCH])(Cp)* + H*", "values": "as above"}, {"step": "CoCp2* → CoCp2(g)", "rev-vdW-DF2": [1.34, 1.34, 4.3, 6.8, 8.5], "r²SCAN+rVV10": [1.46, 1.46, 3.1, 5.8, 7.6], "optB88-vdW": [1.2, 1.2, 5.8, 8.0, 9.6], "RPBE": [-0.12, 0.0, 13.0, 13.1, 13.1], "log10_prefactor": 18.6}, {"step": "CoCp2* → Co(Cp)* + (Cp)*", "note": "Its top is the highest of several saddles.", "rev-vdW-DF2": [-1.5, 0.89, 2.9, 4.6, 5.7], "r²SCAN+rVV10": [-1.45, 0.97, 2.1, 3.9, 5.2], "optB88-vdW": [-1.52, 0.9, 2.9, 4.5, 5.7], "RPBE": [-1.29, 0.89, 3.0, 4.6, 5.8], "bonds_at_the_saddle": "Co–C 2.02 Å", "log10_prefactor": 12.4}], "AlH3(N(CH3)3)*": [{"step": "AlH3(N(CH3)3)* → AlH2(N(CH3)3)* + H*", "rev-vdW-DF2": [-0.15, 0.04, 13.0, 13.1, 13.1], "r²SCAN+rVV10": [-0.28, 0.05, 12.9, 13.0, 13.0], "optB88-vdW": [-0.03, 0.05, 12.9, 12.9, 13.0], "RPBE": [-0.1, 0.04, 13.0, 13.1, 13.1], "bonds_at_the_saddle": "Al–H 2.31 Å", "log10_prefactor": 13.4}, {"step": "AlH3(N(CH3)3)* → AlH3* + N(CH3)3*", "values": "as above"}, {"step": "AlH3(N(CH3)3)* → AlH3(N(CH3)3)(g)", "rev-vdW-DF2": [3.44, 3.44, -18.8, -12.6, -8.3], "r²SCAN+rVV10": [3.92, 3.92, -24.0, -16.8, -11.9], "optB88-vdW": [3.29, 3.29, -17.3, -11.3, -7.2], "RPBE": [2.48, 2.48, -8.6, -4.1, -1.1], "log10_prefactor": 17.6}], "(Cp)*": [{"step": "(Cp)* → cyclo[CCHCHCHCH]* + H*", "rev-vdW-DF2": [0.2, 0.78, 6.6, 7.9, 8.8], "r²SCAN+rVV10": [0.3, 0.87, 5.7, 7.1, 8.1], "optB88-vdW": [0.15, 0.74, 7.0, 8.2, 9.1], "RPBE": [0.2, 0.66, 7.9, 8.9, 9.7], "bonds_at_the_saddle": "C–H 1.69 Å", "log10_prefactor": 14.7}], "N(CH3)3*": [{"step": "N(CH3)3* → N(CH3)3(g)", "values": "as above"}, {"step": "N(CH3)3* → CH3N(CH2)CH3* + H*", "rev-vdW-DF2": [-0.44, 0.56, 7.8, 8.6, 9.2], "r²SCAN+rVV10": [-0.64, 0.46, 8.9, 9.5, 10.0], "optB88-vdW": [-0.25, 0.69, 6.5, 7.5, 8.2], "RPBE": [-0.1, 0.8, 5.2, 6.5, 7.4], "bonds_at_the_saddle": "C–H 1.44 Å", "log10_prefactor": 13.5}]}, "the_precursor_alone": {"about": "One dose and purge of the precursor on the clean face at 400 °C, in rev-vdW-DF2's simulation.", "gases_given_off_less_taken_up_per_nm2": {"H2(g)": 6.6, "CoCp2(g)": -2.2}, "left_on_each_nm2": {"CCHCHCC*": 4.3, "Co*": 0.29, "CCC*": 0.073}, "one_of_its_routes": "CoCp2(g) → Co(s) + 2 CCHCHCC* + 3 H2(g)", "steps": [{"step": "CoCp2(g) → CoCp2*", "values": "as above"}, {"step": "CoCp2* → Co(cyclo[CCHCHCHCH])(Cp)* + H*", "values": "as above"}, {"step": "Co(cyclo[CCHCHCHCH])(Cp)* → Co(Cp)* + cyclo[CCHCHCHCH]*", "values": "as above"}, {"step": "Co(Cp)* → Co(cyclo[CCHCHCHCH])* + H*", "values": "as above"}, {"step": "Co(cyclo[CCHCHCHCH])* → Co* + cyclo[CCHCHCHCH]*", "values": "as above"}, {"step": "cyclo[CCHCHCHCH]* → cyclo[CCCHCHCH]* + H*", "times": "2", "values": "as above"}, {"step": "cyclo[CCCHCHCH]* → CCHCHCHC*", "times": "2", "values": "as above"}, {"step": "CCHCHCHC* → CCHCHCC* + H*", "times": "2", "values": "as above"}, {"step": "2 H* → H2*, with no saddle by assumption", "times": "3", "values": "as above"}, {"step": "H2* → H2(g)", "times": "3", "values": "as above"}, {"step": "Co* → Co(s)", "values": "as above"}]}, "by_thermodynamics": {"about": "Each reactant's most favourable overall reaction by itself or with the film, whatever its rate, among the calculated solids and this network's gases, by rev-vdW-DF2's free energy at 300 °C.", "CoCp2": {"reaction": "CoCp2(g) → Co(s) + 15/2 C(s) + 5/2 CH4(g)", "electronic energy, and free energy at 200, 300 and 400 °C with each gas at 1 bar, in eV": {"rev-vdW-DF2": [-4.98, -5.65, -5.78, -5.89], "r²SCAN+rVV10": [-5.1, -5.76, -5.89, -6.0], "optB88-vdW": [-5.12, -5.78, -5.91, -6.03], "RPBE": [-3.95, -4.61, -4.74, -4.86]}, "agreement": "The functionals agree on the sign at 300 °C, where they differ by up to 1.17 eV, or 21% of its mean size."}, "AlH3(N(CH3)3)": {"reaction": "AlH3(N(CH3)3)(g) → AlN(s) + 3 CH4(g)", "electronic energy, and free energy at 200, 300 and 400 °C with each gas at 1 bar, in eV": {"rev-vdW-DF2": [-4.87, -5.97, -6.21, -6.44], "r²SCAN+rVV10": [-5.29, -6.39, -6.63, -6.86], "optB88-vdW": [-4.94, -6.04, -6.27, -6.5], "RPBE": [-4.98, -6.09, -6.32, -6.55]}, "agreement": "The functionals agree on the sign at 300 °C, where they differ by up to 0.42 eV, or 7% of its mean size."}}, "decomposition_in_the_gas": {"method": "Single points in Gaussian bases in our DFT code, on PBE0-D3(BJ) structures, for the single steps that a search with the learned potential OrbMol-v2 found likeliest. Saddles have transition-state theory's rates, and bonds that break without one a ceiling, from rejoining at every collision. The rates are for 10 Pa of the vapour in 100 Pa of N2, and are forward ones alone, so less is lost where the products rejoin. Surfaces, chains and routes of several steps aren't counted, and can be far faster. Against 5 measured rates of silanes' and aluminium alkyls' eliminations at high pressure, the rates were off by a mean factor of 18.1 in ωB97M-V, 19.8 in PBE0-D3(BJ) and 86.0 in r²SCAN-D4. As free-energy barriers, in ωB97M-V, 8 differences between them of over 0.2 eV (0.68 on average) were 29% off, and 100% had the right sign. So ωB97M-V missed our pass mark (tenfold, with differences under 50% off and 85% right in sign). No transition metal's rate was checked, nor the slowing at low pressure. These rates aren't in the simulation.", "CoCp2": {"fastest_at_400_°C": "CoCp2 → CoCp + Cp", "doubts": ["Some of these results are doubtful; see the notes after them."], "log10 of a ceiling on the calculated channels' forward rate per second at 200, 300 and 400 °C": {"ωB97M-V": [-18.3, -11.6, -6.9], "PBE0-D3(BJ)": [-18.1, -11.4, -6.7], "r²SCAN-D4": [-22.8, -15.3, -10.0], "ωB97M(2)": [-30.3, -21.5, -15.3], "CCSD(T)": [-26.1, -18.1, -12.4]}, "notes_on_the_results": {"doubts": ["ωB97M-V's energy of CoCp2 → CoCp + Cp is 71 kJ/mol below CCSD(T)'s 435 (both electronic), so the main value is unsure.", "The energy of CoCp2 → CoCp + Cp by ωB97M(2) lies 68 kJ/mol outside the other functionals' 361 to 404 (all electronic). Either side may be wrong."]}}, "AlH3(N(CH3)3)": {"fastest_at_400_°C": "AlH3(N(CH3)3) → AlH3 + N(CH3)3", "log10 of a ceiling on the calculated channels' forward rate per second at 200, 300 and 400 °C": {"ωB97M-V": [2.3, 4.2, 5.3], "PBE0-D3(BJ)": [2.3, 4.2, 5.3], "r²SCAN-D4": [2.0, 4.1, 5.2], "ωB97M(2)": [2.2, 4.2, 5.3], "CCSD(T)": [2.1, 4.1, 5.3]}}}}, "simulated_growth": {"about": "Simulated every 25 °C. Growth is the metal's atoms a nm² in the last cycle, and counts from 0.15. It's unlimited, as in chemical vapour deposition, if it's over 30 or if a dose of the precursor by itself still deposits over a quarter as much after 200 to 1,900 s of it, on the shared steps, which lack any traps or routes that this cycle's add. That deposit may then still be changing, by tenfold or more. What one reactant deposits otherwise is named at about that share, and etching is a net loss of the metal. Such rates assume an endless supply of gas. Self-limited growth needn't be saturated, since the cycle may clear the residues that stop a reactant by itself. A window is where growth is self-limited, the metal's share of the deposit is within 9 at.% of the film's, the precursor doesn't go on depositing with its residues, and no foreign solid is named. One is named only if it's favoured at the end of every dose (in unlimited growth, of the precursor's), among the elements and the incomplete set of compounds, nearly all binary, that were calculated. The face also has to hold over one atom a nm² of each of its foreign elements, even if only in whole ligands, so a solid may be favoured within a window too. Of several, the one that gains most for each of its atoms is named, though another may be more stable. All four functionals put every checked deposition from a halide, a carbonyl or RuO4 too far uphill, by about half of its enthalpy's mean size, so a lack of growth, or etching, may be false even where they agree.", "doubt": "The precursor's carbon has no sink in the model's main runs, so any that stays shuts the face, and limits the growth by assumption. A lack of deposition by the precursor alone, or a window's upper end, is therefore no sign that it's stable. In the other limit, if its carbon can also become graphite with no barrier, which may be too easy, the precursor alone first goes on depositing at 325 °C in rev-vdW-DF2. Only bare C atoms and chains become graphite, so any other fragments can jam the face, and delay that by over 100 K. At 400 °C in optB88-vdW the cycles don't settle, but swing, and their mean is given. Such swings need the model's uniform layer, and may not be real.", "rev-vdW-DF2": {"outcomes": {"50 °C": "the cycles deposit an excess of the co-reactant's metal, with solid Al4C3 favoured; the co-reactant by itself, from the clean face, goes on depositing its own metal", "75 to 325 °C": "the cycles deposit an excess of the co-reactant's metal, with solid AlN favoured; the co-reactant by itself, from the clean face, goes on depositing its own metal", "350 °C": "the cycles deposit an excess of the co-reactant's metal, off the film's composition, with solid AlN favoured; the co-reactant by itself, from the clean face, goes on depositing its own metal", "375 to 500 °C": "the cycles deposit an excess of the co-reactant's metal, off the film's composition, with solid C favoured; the co-reactant by itself, from the clean face, goes on depositing its own metal", "525 to 650 °C": "the cycles deposit an excess of the co-reactant's metal, with solid C favoured; the co-reactant by itself, from the clean face, goes on depositing its own metal"}, "°C": [100, 150, 200, 250, 300, 350, 400], "Co in a cycle": [0, 0, 0, 0, 0, 0.51, 0.55], "Al in a cycle": [1100000, 8800000, 83000, 350000, 2000000, 9800000, 11000000], "Co from the precursor alone, with no sink for its carbon": [0.016, 0, 0, 0, 0, 0, 0], "Co from the precursor alone, if its residues can form solids, and its carbon graphite, with no barrier": [0.016, 0, 0, 0, 0.027, 1.4, 2.4], "atoms from AlH3(N(CH3)3) alone, in one dose after a long exposure of the clean face": [1100000, 8800000, 83000, 350000, 2000000, 9800000, 11000000], "still_changing_in_the_last_cycle": "125 °C", "C left in broken ligands by its first dose": [10, 20, 22, 22, 22, 22, 22]}, "r²SCAN+rVV10": {"outcomes": {"50 to 75 °C": "the cycles deposit an excess of the co-reactant's metal, with solid Al4C3 favoured; the co-reactant by itself, from the clean face, goes on depositing its own metal", "100 to 525 °C": "the cycles deposit an excess of the co-reactant's metal, with solid AlN favoured; the co-reactant by itself, from the clean face, goes on depositing its own metal", "550 to 650 °C": "the cycles deposit an excess of the co-reactant's metal, with solid C favoured; the co-reactant by itself, from the clean face, goes on depositing its own metal"}, "°C": [100, 150, 200, 250, 300, 350, 400], "Co in a cycle": [0, 0, 0, 0, 0.0052, 0, 0], "Al in a cycle": [46000, 770000, 4300000, 2900000, 17000, 81000, 410000], "Co from the precursor alone, with no sink for its carbon": [0, 0, 0, 0, 0, 0], "Co from the precursor alone, if its residues can form solids, and its carbon graphite, with no barrier": [0, 0, 0.61, 2.8, 26], "atoms from AlH3(N(CH3)3) alone, in one dose after a long exposure of the clean face": [46000, 770000, 4300000, 2900000, 17000, 81000, 410000], "C left in broken ligands by its first dose": [9.6, 20, 22, 22, 22, 22]}, "optB88-vdW": {"outcomes": {"50 °C": "the cycles deposit an excess of the co-reactant's metal; the co-reactant by itself, from the clean face, goes on depositing its own metal", "75 °C": "the cycles deposit an excess of the co-reactant's metal, with solid Al4C3 favoured; the co-reactant by itself, from the clean face, goes on depositing its own metal", "100 to 325 °C": "the cycles deposit an excess of the co-reactant's metal, with solid AlN favoured; the co-reactant by itself, from the clean face, goes on depositing its own metal", "350 °C": "the cycles deposit an excess of the co-reactant's metal, with solid C favoured; the co-reactant by itself, from the clean face, goes on depositing its own metal", "375 to 475 °C": "the cycles deposit an excess of the co-reactant's metal, off the film's composition, with solid C favoured; the co-reactant by itself, from the clean face, goes on depositing its own metal", "500 to 600 °C": "the cycles deposit an excess of the co-reactant's metal, with solid C favoured; the co-reactant by itself, from the clean face, goes on depositing its own metal", "625 to 650 °C": "the cycles deposit an excess of the co-reactant's metal, off the film's composition, with solid C favoured; the co-reactant by itself, from the clean face, goes on depositing its own metal"}, "°C": [100, 150, 200, 250, 300, 350, 400], "Co in a cycle": [0.01, 0, 0, 0, 0, 0.086, 0.47], "Al in a cycle": [1400000, 11000000, 220000, 1100000, 5800000, 11000000, 11000000], "Co from the precursor alone, with no sink for its carbon": [0.011, 0, 0, 0, 0, 0, 0], "Co from the precursor alone, if its residues can form solids, and its carbon graphite, with no barrier": [0.011, 0, 0, 0, 0, 0.26, 2.2], "atoms from AlH3(N(CH3)3) alone, in one dose after a long exposure of the clean face": [1400000, 11000000, 220000, 1100000, 5800000, 11000000, 11000000], "where_the_layer_swings_from_cycle_to_cycle_so_that_the_last_ones'_mean_is_given": "400 °C", "C left in broken ligands by its first dose": [9.6, 19, 22, 22, 22, 22, 22]}, "RPBE": {"outcomes": {"50 to 100 °C": "the cycles deposit an excess of the co-reactant's metal; the co-reactant by itself, from the clean face, goes on depositing its own metal", "125 to 150 °C": "the cycles deposit an excess of the co-reactant's metal, with solid Al4C3 favoured; the co-reactant by itself, from the clean face, goes on depositing its own metal", "175 to 650 °C": "the cycles deposit an excess of the co-reactant's metal, with solid C favoured; the co-reactant by itself, from the clean face, goes on depositing its own metal"}, "°C": [100, 150, 200, 250, 300, 350, 400], "Co in a cycle": [0, 0, 0, 0, 0.0056, 0.0082, 0.013], "Al in a cycle": [73, 1900, 31000, 310000, 2100000, 10000000, 11000000], "Co from the precursor alone, with no sink for its carbon": [0, 0, 0, 0, 0, 0, 0], "Co from the precursor alone, if its residues can form solids, and its carbon graphite, with no barrier": [0, 0, 0, 0, 0, 0, 0.017], "atoms from AlH3(N(CH3)3) alone, in one dose after a long exposure of the clean face": [73, 1900, 31000, 310000, 2100000, 10000000, 11000000], "C left in broken ligands by its first dose": [0.013, 0.024, 0.058, 0.11, 0.15, 0.2, 0.27]}, "rev-vdW-DF2, if every adsorbate crowds every other": {"50 to 250 °C": "the cycles deposit an excess of the co-reactant's metal; the co-reactant by itself, from the clean face, goes on depositing its own metal", "275 to 425 °C": "the cycles deposit an excess of the co-reactant's metal, with solid C favoured; the co-reactant by itself, from the clean face, goes on depositing its own metal", "450 to 650 °C": "the cycles deposit an excess of the co-reactant's metal; the co-reactant by itself, from the clean face, goes on depositing its own metal"}}, "one_simulated_cycle": {"about": "Cycle 15 of rev-vdW-DF2's simulation at 350 °C, on each nm². Only the largest amounts are given.", "doses": [{"dose": "CoCp2", "gases_given_off_less_taken_up": {"H2(g)": 2.1, "CoCp2(g)": -0.51, "N(CH3)3(g)": 0.17}, "left_after_its_purge": {"Al*": 14, "CCHCHCC*": 2.7, "AlH*": 2.3, "Al(N(CH3)3)*": 1.4, "CCHCC*": 0.87, "CCC*": 0.87}, "change_in_solids": {"Al(s)": -1.4, "Co2Al9(s)": 0.24}}, {"dose": "AlH3(N(CH3)3)", "gases_given_off_less_taken_up": {"H2(g)": 15000000, "AlH3(N(CH3)3)(g)": -9800000, "N(CH3)3(g)": 9800000, "C2H4(g)": 2.8, "HCN(g)": 2.3, "CH4(g)": 2.1, "CH3CHCH2(g)": 0.68}, "left_after_its_purge": {"Al*": 14, "AlH*": 3.1, "Al(N(CH3)3)*": 1.5, "CCHCHCC*": 1.4, "CCC*": 0.87, "CCHCC*": 0.86}, "change_in_solids": {"Al(s)": 9800000}}]}, "simulated_window_up_to_400_°C": {"rev-vdW-DF2": "none", "r²SCAN+rVV10": "none", "optB88-vdW": "none", "RPBE": "none", "agreement": "No functional has one.", "rev-vdW-DF2, if every adsorbate crowds every other": "none"}}